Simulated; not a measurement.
{"formula": "FrTbCdSe3", "space_group": "Cmcm", "property": "relaxed structure and formation energy", "method": {"name": "r²SCAN+rVV10", "program": "our DFT code", "known_error": "On compounds with a large volume per atom in our tests, it missed measured formation enthalpies by 0.06 eV per atom and volumes by 1.7% on average."}, "notes": ["DFT took every step of the relaxation. No distortion of lower symmetry was looked for, except any that an order of spins or orbitals brings, so the crystal may be unstable against one.", "The values with spin–orbit coupling rest on a further run, with no atom moved. All the others leave it out.", "The hull is built from a list of measured and predicted phases of these elements, in the same method. Most of those were relaxed by a learned potential and then loosely by DFT, which in a few left the potential's cell as it was.", "A label such as Se1 counts that element's sites, in the structure's order.", "Our list of phases has no other structure of this formula, so none was compared.", "Nearly all the compounds of Fr from which the hull is built are copies of like elements' compounds, so a missing competing phase is likelier than usual.", "Tb is calculated as trivalent, with its 4f electrons held in the core, so their moment and levels are left out. Its PAW file is pslibrary's, regenerated with an added f projector that was set by agreement with VASP.", "Holding 4f in the core leaves false steps in formation energy from one lanthanide to the next. The energy above the hull mostly cancels these steps. A frozen 4f shell overstates the lanthanides' contraction. In our r²SCAN tests against measured cells, insulators' volumes were typically 2% too large with Pr or Nd and 1 to 2% too small with Dy to Tm, against 0.5% too large with Y, La or Lu.", "Francium has no stable isotope, so this crystal is radioactive.", "The gap in r²SCAN+rVV10 is usually too narrow, but the 4f levels that are left out, above all Pr's and Tb's, can really lie inside a wide gap, and make the real one narrower still.", "With spin–orbit coupling a gap in r²SCAN+rVV10 is usually too narrow, so it needn't be nearer the real one than the gap without.", "Its values with spin–orbit coupling are our DFT code's without it, plus the changes that VASP finds in r²SCAN, since our DFT code can't add it with our PAW files that hold 4f electrons in the core."], "structure": {"cell": {"a": 4.26, "b": 16.155, "c": 11.113}, "sites": [["Fr", "4c", 0, 0.2573, 0.25], ["Tb", "4a", 0, 0, 0], ["Cd", "4c", 0, 0.5425, 0.25], ["Se", "4c", 0, 0.9424, 0.25], ["Se", "8f", 0, 0.3814, 0.5444]], "relaxed_in": "r²SCAN+rVV10", "before_relaxation": {"source": "a guess, made by putting other elements into another crystal's structure, with its cell estimated from like compounds, by learned potentials and a fit to DFT's volumes", "space_group": "Cmcm", "cell": {"a": 4.316, "b": 16.364, "c": 11.189}, "sites": [["Fr", "4c", 0, 0.2556, 0.25], ["Tb", "4a", 0, 0, 0], ["Cd", "4c", 0, 0.539, 0.25], ["Se", "4c", 0, 0.9394, 0.25], ["Se", "8f", 0, 0.3831, 0.546]]}}, "values": {"formation_energy_eV_per_atom": -1.594, "energy_above_hull_meV_per_atom": 0, "band_gap_eV": 2.51, "gap_is_direct": true, "least_direct_gap_eV": 2.51, "density_g_per_cm3": 6.35, "volume_Å3_per_atom": 31.87, "magnetic_order_without_4f_moments": "none", "formation_energy_with_spin_orbit_eV_per_atom": -1.59, "band_gap_with_spin_orbit_eV": 2.38, "least_direct_gap_with_spin_orbit_eV": 2.38, "dimensions_of_bonding": 3, "is_polar": false, "nearest_neighbours_Å": {"Cd–Se": 2.59, "Tb–Se": 2.91, "Fr–Se": 3.67}, "neighbours": {"Fr": "8 Se (2 at 3.67 and 6 at 3.84 Å)", "Tb": "6 Se (4 at 2.91 and 2 at 2.93 Å) [TbSe₆ octahedron, angles 86 to 94°]", "Cd": "4 Se (2 at 2.59 and 2 at 2.67 Å) [CdSe₄ tetrahedron, angles 106 to 123°]", "Se1": "2 Cd at 2.67 Å, 2 Tb at 2.93 Å and 2 Fr at 3.67 Å", "Se2": "1 Cd at 2.59 Å, 2 Tb at 2.91 Å and 3 Fr at 3.84 Å"}, "shortest_distances_of_other_pairs_Å": {"Tb–Cd": 3.57}, "lowest_mixture_of_other_formulas": [{"formula": "Fr2Cd3Se4", "space_group": "Ibam", "share_of_atoms": 0.5, "formation_energy_eV_per_atom": -1.028, "structure_is_by_analogy": true}, {"formula": "FrTb3Se5", "space_group": "Pnma", "share_of_atoms": 0.5, "formation_energy_eV_per_atom": -2.138, "structure_is_by_analogy": true}], "energy_above_that_mixture_meV_per_atom": -11}, "notes_on_the_results": {"notes": ["Through its 6 Se, Tb shares edges with 2 Tb and 4 Cd, and corners with 2 Tb (Tb–Se–Tb 143°). Through its 4 Se, Cd shares edges with 4 Tb, and corners with 2 Cd (Cd–Se–Cd 106°). That count leaves out Fr.", "The formation energy is relative to bcc Fr (a calculated form, as the solid has never been made), hcp Tb (taken without spin, though weak 5d moments would lower that metal by about 20 meV per atom in r²SCAN with 4f frozen), hcp Cd and trigonal Se.", "The relaxed crystal is itself among the listed phases, one built by analogy with a form of CsTbCdSe₃.", "No moments survive from a start with parallel spins.", "The band gap is direct, at Γ.", "In VASP's r²SCAN, the gap with spin–orbit coupling is 2.43 eV, against 2.57 eV without it. Its band edges weren't searched for again with spin–orbit coupling, so its gap with that may be too wide."]}, "run_times": {"relaxation_and_ground_state": ["Our DFT code, r²SCAN+rVV10 single point, 2 runs (12 atoms): 99 s (120 k-points) and 1.9 min (24 k-points, spin-polarised) on 4 vCPUs (Intel Xeon).", "Our DFT code, r²SCAN+rVV10 relaxation (12 atoms, 24 k-points, 6 steps): 4.5 min on 4 vCPUs (Intel Xeon).", "Our DFT code, r²SCAN+rVV10 single point with band energies (12 atoms, 24 k-points, bands at 49 k-points): 16 s on 16 vCPUs (AMD EPYC).", "Our DFT code, r²SCAN+rVV10 single point with band energies (12 atoms, 24 k-points, bands at 4 k-points): 52 s on 4 vCPUs (Intel Xeon)."]}}